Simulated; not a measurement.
{"formula": "CaZnOS", "space_group": "P6_3mc", "property": "point defect", "of": {"defect": "O on S's site"}, "method": {"name": "DD-RSH-CAM supercell at one k-point, with the atoms held where r²SCAN left them after a search in PBEsol, and corrected for its size", "program": "VASP 6.6.1, with our DFT code for the band gap and the permittivities, and pydefect 0.10.1 for the correction"}, "notes": ["VASP then ran DD-RSH-CAM on four of the defect's structures and on the perfect cell, with the atoms held. Those are the states that were stable in r²SCAN or might become so, and the hybrid hasn't tested any other charge. The valence-band top is the perfect cell's highest level, moved by r²SCAN's step from its k-point to the true top, and the gap of 5.0 eV is DD-RSH-CAM's by our DFT code. DD-RSH-CAM's share of exact exchange falls from 100% at short range to 22% at long range, which is the inverse of the crystal's electronic permittivity, and is half way between at 0.4 Å.", "An electron that might trap itself beside it wasn't sought. Only the nearest neighbours are listed, so longer bonds may be left out.", "In our tests on nine oxides of Zn, Cd or main-group metals, DD-RSH-CAM's gap was always wider than the measured one, by 0.7 eV on average. So this gap may be too wide, and levels may lie nearer one edge or both than is given.", "The remaining notes are on the crystal's structure and ground state.", "The gap in r²SCAN is typically 20 to 30% too narrow, by our tests."], "caution": "Some of these results are doubtful; see the notes after them.", "values": {"host_band_gap_eV": 4.97, "stable_charges": [2, 0, -2], "further_charges_may_be_stable": true, "transition_levels": [{"charges": "+2/0", "above_valence_band_eV": 0.19, "below_conduction_band_eV": 4.78}, {"charges": "0/-2", "above_valence_band_eV": 4.56, "below_conduction_band_eV": 0.41}]}, "structure": {"cell": {"a": 3.75, "c": 11.333}, "sites": [["Ca", "2b", "1/3", "2/3", 0], ["Zn", "2a", 0, 0, 0.229], ["O", "2a", 0, 0, 0.0616], ["S", "2b", "1/3", "2/3", 0.3107]], "relaxed_in": "r²SCAN", "starting_structure": "a calculated one from the Materials Project"}, "ground_state": {"method": "r²SCAN", "program": "our DFT code", "energy_above_hull_meV_per_atom": 5, "magnetic_order": "none"}, "notes_on_the_results": {"notes": ["Charges from +2 to −2 were calculated, in a supercell of 56 atoms whose images lie 9.9 Å apart. There, at one mean-value k-point, away from Γ, VASP relaxed 18 defect structures with PBEsol, and then, with r²SCAN, the best at each charge that the defect held. A relaxation stops, often at its first step in the second functional, once it is predicted to gain under 4 meV more in the first or 8 meV in the second, and that gain is counted. One that runs out of steps may have up to 50 meV left. The size correction (after Kumagai and Oba) uses a static permittivity of 10.3.", "As the Fermi level rises through the gap, the defect's charge goes from +2 to 0, then −2. (+2/0) lies 0.19 eV above the valence-band top and 4.78 eV below the conduction-band bottom. It takes more than one electron at once, and there the charge +1 lies at most 0.19 eV higher (which is what a free hole adds to the charge of 0), so the size of any negative U isn't known. (0/−2) lies 4.56 eV above the valence-band top and 0.41 eV below the conduction-band bottom. It takes more than one electron at once (negative U), and there the charge −1 lies 0.30 eV higher.", "Counting from the valence-band top, the study from r²SCAN's energies, in HSE06's gap of 4.0 eV, has (0/−2) at 3.64 eV. That puts (0/−2) 0.40 eV below HSE06's conduction-band bottom.", "At a charge of 0, it has 3 Zn at 2.02 Å and 3 Ca at 3.15 Å, where S had 3 Zn at 2.35 Å and 3 Ca at 3.05 Å. At a charge of −2, it has 1 Zn at 1.93 Å and 3 Ca at 2.28 to 2.62 Å, where S had 3 Zn at 2.35 Å and 3 Ca at 3.05 Å (of which 2 Zn are now 2.77 Å away), and lies 1.0 Å off the site. At a charge of +2, it has 3 Zn at 1.98 to 2.06 Å and 3 Ca at 2.82 to 3.10 Å, where S had 3 Zn at 2.35 Å and 3 Ca at 3.05 Å, and 2 O atoms have moved 1.2 Å off their sites, and two O have formed a bond of 1.52 Å.", "At a charge of +2, DD-RSH-CAM leaves a force of 1.3 eV/Å, net of any in the perfect cell, on an atom, so that state might gain up to some tenths of an eV by relaxing.", "That near the valence-band top, and at so high a charge, (+2/0) may not lie in the gap at all, given the error of the correction for the cell's size."], "on_the_method": {"known_error": "This sort of defect wasn't checked systematically, but donors' levels deeper than 0.1 eV were 0.4 eV from measured ones on average, and anion vacancies' 0.2 eV."}}, "run_times": {"this_property": ["Our DFT code, r²SCAN DFPT permittivity and Born charges with their ground state (8 atoms, 72 k-points, further k-points of its own for the field's response): 20 s on 4 vCPUs (AMD EPYC).", "Our DFT code, RPA@r²SCAN dielectric matrix at one q-point with its ground state (8 atoms, 4 k-points, 1,239 empty bands, 150 eV screening cutoff): 6 s on 16 vCPUs (AMD EPYC).", "Our DFT code, DD-RSH-CAM single point (8 atoms, 50 k-points): 22 s on 16 vCPUs (AMD EPYC).", "Our DFT code, r²SCAN single point (8 atoms, 72 k-points): 8 s on 4 vCPUs (Intel Xeon Platinum 8223CL).", "Our DFT code, HSE06 single point (8 atoms, 50 k-points): 16 s on 16 vCPUs (Intel Xeon).", "Our DFT code, r²SCAN single point with band energies (8 atoms, 192 k-points, bands at 4 k-points): 11 s on 4 vCPUs (Intel Xeon).", "Our DFT code, r²SCAN DFPT Γ-point phonons, permittivity and Born charges with their ground state (8 atoms, 72 k-points, further k-points of its own for the field's response): 42 s on 4 vCPUs (AMD EPYC).", "pydefect, finite-size charge corrections, 19 runs: 2 to 3 s each on 4 vCPUs, summing to 49 s.", "Its runs, timed or not, include those on the perfect crystal, and the semilocal search for the defect's structures."]}}